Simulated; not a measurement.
{"formula": "Ti2FeAl2", "space_group": "I4_1/amd", "property": "plasma frequency and Fermi velocity", "method": {"name": "r²SCAN", "program": "The DFT code and BoltzTraP2 26.3.1", "known_error": "In our tests on 28 metals, its plasma frequencies missed the measured ones by 13% in the median and were mostly too high, most of all in the magnets Fe and FeSn, at 1.7 and 2.6 times the measured."}, "notes": ["BoltzTraP2 interpolated the bands from 335 irreducible k-points. The sums over the Fermi surface are at 300 K, without spin–orbit coupling. The plasma frequency is Drude's, unscreened. All electrons are taken to have one mean free path λ, which isn't calculated. Correlations that make electrons heavier are left out.", "These are the figures of the magnetic order that is given, and can change much with that order.", "The remaining notes are on the crystal's structure and ground state.", "r²SCAN puts the magnetic metals Cr, Fe and Co too low in energy beside many of their compounds, so one that has been made can seem unstable, most of all where that element is among its competing phases."], "caution": "Some of these results are doubtful; see the notes after them.", "values": {"plasma_frequency_eV": 1.47, "rms_fermi_velocity_1e5_m_per_s": 2.54, "resistivity_times_mean_free_path_1e-16_ohm_m2": 60.4, "lowest_plasma_frequency_eV": 0.93, "highest_plasma_frequency_eV": 1.68, "resistivity_times_mean_free_path_along_best_axis_1e-16_ohm_m2": 48.2, "resistivity_times_mean_free_path_along_worst_axis_1e-16_ohm_m2": 122, "spin_polarisation_of_current_percent": -48}, "structure": {"origin_choice": 2, "cell": {"a": 4.108, "c": 18.556}, "sites": [["Ti", "8e", 0, 0.25, 0.0543], ["Fe", "4a", 0, 0.75, 0.125], ["Al", "8e", 0, 0.25, 0.1992]], "relaxed_in": "r²SCAN", "starting_structure": "a calculated one from the Alexandria database"}, "ground_state": {"method": "r²SCAN", "program": "dft", "energy_above_hull_meV_per_atom": 121, "magnetic_order": "ferrimagnetic", "kind_of_order_is_decided_in_this_method": false}, "notes_on_the_results": {"notes": ["The plasma frequency is 1.68 eV in the ab plane and 0.93 along c, with a root mean square of 1.47.", "The resistivity times λ is 48.2 × 10⁻¹⁶ Ω m² in the ab plane and 122 along c, with a harmonic mean of 60.4.", "The mean plasma frequency is 0.75 eV for the majority spin and 1.27 eV for the minority spin, which add in squares. In these sums the two spins have 0.07 and 0.14 states per eV and atom, with root-mean-square velocities of 2.27 and 2.66 × 10⁵ m/s. With one relaxation time, the current's spin polarisation is 48%, in favour of the minority spin.", "In this method it has few carriers, whose number rests on a slight overlap of the bands, so these figures are only rough.", "The remaining notes are on the crystal's structure and ground state.", "The magnetic order is undecided, since the lowest states are too close to rank with confidence. DFT often gives a metal weak moments that the real one lacks, so this one's may not be real."]}, "run_times": {"this_property": ["r²SCAN single point with band energies, 5 runs (10 atoms, 576 k-points, spin-polarised): from 16 s (bands at 60 k-points) to 34 s (bands at 320 k-points) on 16 vCPUs (Intel Xeon), summing to 2.0 min.", "BoltzTraP2, band interpolation and Boltzmann transport, 3 runs (10 atoms, 18 bands): from 4 s (60 irreducible k-points) to 5 s (335 irreducible k-points) on 4 vCPUs (AMD EPYC), summing to 14 s.", "Together these used 33 vCPU-minutes."]}}